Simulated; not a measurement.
{"formula": "TiSe", "space_group": "P-6m2", "property": "electric field gradients and quadrupole couplings", "method": {"name": "r²SCAN", "program": "dft", "known_error": "In our tests on 74 crystals, 83 quadrupole couplings of various elements lay typically 10% from the measured ones, and within 25% four times in five, though small ones can be far off."}, "notes": ["The gradients are for atoms at rest. Vzz is the tensor's principal value of largest size. A coupling is the size of eQVzz/h, for the isotope's tabulated quadrupole moment Q (Stone, IAEA, INDC(NDS)-0833, 2021)."], "caution": "Some of these results are doubtful; see the notes after them.", "values": {"sites": {"Ti": {"Vzz_1e21_V_per_m2": 0.56, "asymmetry": 0.0, "Vzz_axis": "along c", "isotope": "49Ti", "quadrupole_coupling_size_MHz": 3.34, "highest_NQR_line_MHz": 0.717}, "Se": {"Vzz_1e21_V_per_m2": 1.53, "asymmetry": 0.0}}}, "structure": {"cell": {"a": 3.418, "c": 3.38}, "sites": [["Ti", "1a", 0, 0, 0], ["Se", "1d", "1/3", "2/3", 0.5]], "relaxed_in": "r²SCAN", "starting_structure": "a calculated one from the Open Quantum Materials Database"}, "ground_state": {"method": "r²SCAN", "program": "dft", "energy_above_hull_meV_per_atom": 0, "magnetic_order": "none"}, "notes_on_the_results": {"notes": ["At Se, a coarser mesh of k-points may change the gradient by up to a quarter, or by 0.04 × 10²¹ V/m² where it is small."]}, "run_times": {"this_property": ["r²SCAN single point with electric field gradients, 2 runs (2 atoms): 14 s (24×24×24 k-mesh) and 25 s (33×33×33 k-mesh) on 4 vCPUs (AMD EPYC)."]}}